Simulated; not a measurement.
{"formula": "Sb2O5", "space_group": "C2/c", "property": "the cohesive energy", "method": {"name": "diffusion Monte Carlo on cohesion, starting from the crystal as relaxed in r²SCAN", "program": "QMCPACK 4.4.0; Quantum ESPRESSO 7.5", "as_run": ["QMCPACK calculated the energy by diffusion Monte Carlo, with the nodes of LDA's orbitals, for the structure that r²SCAN relaxed, and moved no atom."], "by_quantity": ["cohesive energy: diffusion Monte Carlo"], "in_general": "Fixed-node diffusion Monte Carlo on LDA's orbitals with ccECP pseudopotentials, extrapolated from two supercells and two time steps, without vibrations or spin–orbit coupling. In our tests this set-up missed twelve simple crystals' measurements without zero-point energy (Goldzak et al., 2022) by 0.05 eV per atom on average and 0.12 at most. r²SCAN's average was 0.06. This set-up missed some compounds of Ti or later groups' metals by up to 0.8. Quantum ESPRESSO gives the crystal's orbitals and size corrections, and QMCPACK its energy. The free atoms are QMCPACK's on PySCF's orbitals, or PySCF's alone for H, Li, Be, Na and Mg. Our own scripts extrapolate the energies.", "caveats": ["The error is that of the walks' statistics and of the extrapolation from two supercells to an endless crystal, with an allowance for the fixed nodes and the pseudopotentials. That allowance, 0.06 eV per atom, mostly cancels between two forms of one formula. But a run scatters by about 0.02, or about its statistical error where that is larger, and such scatter doesn't cancel.", "This is the usual monoclinic Sb₂O₅. An early report has it as cubic."]}, "notes": ["QMCPACK calculated the energy by diffusion Monte Carlo, with the nodes of LDA's orbitals, for the structure that r²SCAN relaxed, and moved no atom.", "The error is that of the walks' statistics and of the extrapolation from two supercells to an endless crystal, with an allowance for the fixed nodes and the pseudopotentials. That allowance, 0.06 eV per atom, mostly cancels between two forms of one formula. But a run scatters by about 0.02, or about its statistical error where that is larger, and such scatter doesn't cancel. The statistical error is a chosen aim, which longer walks would lower."], "caution": "Some of these results are doubtful; see the notes after them.", "values": {"cohesive_energy_by_diffusion_Monte_Carlo_in_eV_per_atom": 4.3, "correction_by_diffusion_Monte_Carlo_to_the_cohesive_energy_in_eV_per_atom": 0.13}, "structure": {"cell": {"a": 12.697, "b": 4.807, "c": 5.447, "beta": 103.74}, "sites": [["Sb", "8f", 0.1381, 0.241, 0.2805], ["O", "4e", 0, 0.4191, 0.25], ["O", "8f", 0.1029, 0.0848, 0.951], ["O", "8f", 0.2026, 0.4209, 0.6234]], "relaxed_in": "r²SCAN", "starting_structure": "a measured one from the Crystallography Open Database"}, "notes_on_the_results": {"notes": ["Cohesive energy by diffusion Monte Carlo: 4.30 ± 0.08 eV per atom, from free atoms with the same pseudopotentials, without zero-point motion.", "r²SCAN itself gives 4.17 eV per atom, so the correction by diffusion Monte Carlo is 0.13 ± 0.08.", "The walks were in supercells of 14 and 42 atoms at a time step of 0.025 Ha⁻¹, and in the smaller at 0.05 too. Their cohesive energies were first corrected in LDA, by −0.085 and −0.001 eV per atom for their k-points, and by −0.530 and −0.177 for their size, after Kwee, Zhang and Krakauer (2008). The extrapolation to an endless crystal then changes the larger's by +0.032, and that to no time step by −0.062. The walks' statistics alone give an error of 0.019. This set-up bound the one oxide of Sb in our tests too strongly, by 0.2 eV per atom, so the cohesive energy of Sb₂O₅ may be too high by as much."], "on_the_method": {"caveats": ["This set-up bound the one oxide of Sb in our tests too strongly, by 0.2 eV per atom, so the cohesive energy of Sb₂O₅ may be too high by as much."], "uncertainty_of_the_calculation": {"cohesive energy": "0.08 eV per atom"}}}, "run_times": {"this_calculation": ["Quantum ESPRESSO, LDA ground states without and with the KZK finite-size correction (14 atoms, 96 k-points, 420 Ry cutoff): 13 min on 16 vCPUs (AMD EPYC)."]}}